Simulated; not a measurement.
{"formula": "Sc4C5", "space_group": "Pbam", "property": "surface energy and work function", "of": {"face": "(1 0 0)", "termination": "Sc, with C at 0.60 Å beneath it as cut"}, "method": {"name": "r²SCAN on a slab", "program": "dft", "known_error": "In our r²SCAN tests, work functions were 0.2 eV too low on average and up to 0.7 (37 faces of 16 crystals), and five elements' mean surface energies within 21% of measurement; compounds' are untested."}, "notes": ["The surface stress is rough: in our test on one face of a metal, it went from 0.8 to 1.9 N/m with the mesh and the thickness.", "The cut parts a slightly buckled plane of atoms, and a face that ends in the whole plane can have very different values.", "The cut breaks 31.8 Sc–C (2.38 to 2.54 Å) and 21.2 Sc–Sc (3.31 to 3.52 Å) bonds per nm², for the two new faces together.", "The slab is bare and stoichiometric. A learned potential (PET-OMat) chose its cut and starting positions, from which r²SCAN relaxed it. A reconstruction may have been missed, and no other thickness was tried."], "structure": {"cell": {"a": 6.122, "b": 11.16, "c": 3.383}, "sites": [["Sc", "4g", 0.1048, 0.1937, 0], ["Sc", "4h", 0.2402, 0.9569, 0.5], ["C", "2a", 0, 0, 0], ["C", "4h", 0.096, 0.6502, 0.5], ["C", "4h", 0.1417, 0.7664, 0.5]], "relaxed_in": "r²SCAN", "starting_structure": "a calculated one from the Open Quantum Materials Database", "slab": {"atoms": 36, "thickness_A": 12.2, "surface_cell": {"a": 3.38, "b": 11.16, "gamma": 90.0}}}, "values": {"surface_energy_J_per_m2": 1.75, "work_function_eV": 3.69, "tensile_surface_stress_averaged_over_directions_N_per_m": -0.7, "outer_atoms_move_out_from_slab_middle_A": {"Sc": -0.04}}, "ground_state": {"method": "r²SCAN", "program": "dft", "energy_above_hull_meV_per_atom": 19, "magnetic_order": "none"}, "run_times": {"this_property": ["The learned potential PET-OMat, first guess at the structure, which DFT may not use (18 atoms): 13 s on 4 vCPUs (Intel Xeon).", "The learned potential PET-OMat, screening and relaxations of candidate slabs, 4 runs: from 62 s (at most 112 atoms, 1 face) to 7.6 min (at most 200 atoms, 1 face) on 16 vCPUs, summing to 18 min.", "r²SCAN relaxation in a fixed cell (90 atoms, 16 k-points, cell with vacuum, 6 steps): 7 s on one H100 GPU.", "r²SCAN relaxation in a fixed cell, 2 runs (cell with vacuum): 22 s (18 atoms, 66 k-points, 7 steps) and 80 s (36 atoms, 44 k-points, 6 steps) on 16 vCPUs (Intel Xeon).", "r²SCAN single point, 6 runs: from 21 s (18 atoms, 144 k-points, cell with vacuum) to 3.7 min (90 atoms, 30 k-points, cell with vacuum) on 16 vCPUs, summing to 6.4 min.", "Together these used 6.9 vCPU-hours and 7 s of an H100.", "These runs were for 3 cuts of its faces together."]}}